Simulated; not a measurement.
{"formula": "GdPt2", "space_group": "Fd-3m", "property": "relaxed structure and ground state", "method": {"name": "vdW-DF-cx", "program": "VASP 6.6.1", "in_general": "The crystal is relaxed with density functional theory in VASP, a plane-wave PAW code, using vdW-DF-cx, a nonlocal van der Waals functional, with spin. DFT starts from a learned potential's guess (PET-MAD or PET-OMat) where that lies near the starting structure, and from the starting structure too where the guess goes far. A few collinear magnetic orders are tried wherever a moment survives, and the relaxation keeps the starting symmetry unless such an order lowers it. All this is at 0 K, for perfectly ordered crystals, without zero-point energy, spin–orbit coupling or a Hubbard U. VASP gives the energies, forces and stresses, and our own optimiser moves the atoms and the cell, with the stress corrected for the finite cutoff."}, "structure": {"origin_choice": 2, "cell": {"a": 7.633}, "sites": [["Gd", "8a", 0.125, 0.125, 0.125], ["Pt", "16d", 0.5, 0.5, 0.5]], "relaxed_in": "vdW-DF-cx", "starting_structure": "a measured one from the Crystallography Open Database", "before_relaxation": {"space_group": "Fd-3m", "origin_choice": 2, "cell": {"a": 7.634}, "sites": [["Gd", "8a", 0.125, 0.125, 0.125], ["Pt", "16d", 0.5, 0.5, 0.5]]}}, "values": {"volume_Å3_per_atom": 18.53, "density_g_per_cm3": 16.35, "formation_energy_eV_per_atom": -1.108, "band_gap_eV": 0.0, "magnetic_order": "antiferromagnetic", "net_spin_moment_μB_per_formula_unit": 0.0, "largest_atomic_spin_moment_μB": 6.93}, "measured": ["Measured at an unlisted temperature: a = 7.634 Å (Journal of Physics F 6, 1125, 1976; COD 1522996). The relaxed volume is the same."], "notes_on_the_results": {"notes": ["Relaxed GdPt₂: space group Fd-3m, 6 atoms in the primitive cell, 18.53 Å³ per atom, 16.35 g/cm³", "Neighbours: Gd has 12 Pt at 3.16 Å and 4 Gd at 3.31 Å. Pt has 6 Pt at 2.70 Å and 6 Gd at 3.16 Å [icosahedron].", "Formation energy: −1.108 eV per atom, from hcp Gd (space group P6_3/mmc, antiferromagnetic in vdW-DF-cx, unlike the real metal) and fcc Pt (space group Fm-3m).", "Magnetism: undecided, since the lowest states are too close to rank with confidence. One has a net moment of 7.0 μB per formula unit, and the results here are for another, which is antiferromagnetic, with no net moment. Spins are opposed in 3/4 of the Gd–Gd pairs at 3.31 Å. The spins form (111) layers 1.1 to 3.3 Å apart, two up and two down. The moments within atomic spheres, whose radii are about 0.4 of each atom's shortest bond and so grow with it, are Gd ±6.93 μB.", "This is the lowest state found from five collinear starts. On the structure relaxed from parallel spins, rougher runs with fewer k-points give the states these energies in meV per Gd, by the share of Gd–Gd pairs that are opposed: this order (3/4 at 3.31 Å), −5.1; half at 3.31 Å, −2.7; 1/4 at 3.31 Å, −2.1; all at 3.31 Å, −1.1; parallel, 0. With the full k-points, and relaxed only where that promised a gain, this state lies 1.7 meV per Gd below parallel spins. This order promised next to none, so its structure is the one to which the parallel start relaxed.", "Band gap (vdW-DF-cx): none, so it is a metal. The density of states at the Fermi level, averaged over about 0.1 eV, is 0.47 per eV per atom."]}, "run_times": {"this_calculation": ["VASP, vdW-DF-cx single point, 9 runs (spin-polarised): from 44 s (6 atoms, 4×4×4 k-mesh, light settings) to 11 min (12 atoms, 256 k-points) on 16 vCPUs, summing to 37 min.", "The learned potential PET-OMat, finite-difference Hessian to precondition DFT's relaxation (6 atoms): 9 s on 4 vCPUs (AMD EPYC).", "VASP, vdW-DF-cx relaxation (6 atoms, 6×6×6 k-mesh, spin-polarised, 3 steps): 4.0 min on 16 vCPUs (AMD EPYC).", "VASP, vdW-DF-cx single point with band energies (12 atoms, 256 k-points, bands at 68 k-points, spin-polarised): 22 min on 16 vCPUs (AMD EPYC).", "Together these used 17 vCPU-hours."]}}